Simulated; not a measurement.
{"formula": "Ba3GdFe2O9", "space_group": "P3m1", "property": "Bader charges", "method": {"name": "r²SCAN+U (U = 2.5 eV on Fe), with Bader's analysis of the density", "program": "our DFT code", "known_error": "In our tests on over 100 crystals, our DFT code's and VASP's mean charges of an element differed by 0.01 e in the median, and by about 0.3 e at most, in perchlorates, where our DFT code's match a calculation with all the electrons."}, "notes": ["Sites are numbered by element in the order of the structure's list, and are given only where an element's atoms differ by 0.05 e or more.", "A Bader charge is not an oxidation state: in a salt it's usually smaller, and in an alloy it also counts how the atoms share the space.", "Our own script averages the atoms' charges, and gives any maximum of the density on a bond between two like atoms of a non-metal or metalloid to those atoms.", "The remaining notes are on the crystal's structure and ground state.", "In our tests on oxides, the gap in r²SCAN with a U missed measured ones by 0.5 eV on average, and was about as often too wide as too narrow.", "r²SCAN+U can choose the wrong magnetic order, or give one to a crystal that really has none."], "structure": {"cell": {"a": 5.84, "c": 14.449}, "sites": [["Ba", "1a", 0, 0, 0], ["Ba", "1a", 0, 0, 0.4988], ["Ba", "1b", "1/3", "2/3", 0.1508], ["Ba", "1b", "1/3", "2/3", 0.8541], ["Ba", "1c", "2/3", "1/3", 0.3417], ["Ba", "1c", "2/3", "1/3", 0.6595], ["Gd", "1a", 0, 0, 0.2484], ["Gd", "1a", 0, 0, 0.7495], ["Fe", "1b", "1/3", "2/3", 0.409], ["Fe", "1b", "1/3", "2/3", 0.5891], ["Fe", "1c", "2/3", "1/3", 0.0905], ["Fe", "1c", "2/3", "1/3", 0.907], ["O", "3d", 0.1797, 0.8203, 0.6554], ["O", "3d", 0.1807, 0.8193, 0.3423], ["O", "3d", 0.4763, 0.5237, 0.4963], ["O", "3d", 0.5202, 0.4798, 0.0102], ["O", "3d", 0.8187, 0.1813, 0.1637], ["O", "3d", 0.8269, 0.1731, 0.8383]], "relaxed_in": "r²SCAN+U (U = 2.5 eV on Fe)", "starting_structure": "a guess, made by putting other elements into another crystal's structure, and relaxing or resizing it with learned potentials"}, "values": {"mean_charges_e": {"Ba": 1.6, "Gd": 2.09, "Fe": 1.95, "O": -1.2}, "charges_of_unlike_sites_e": {"Fe1": 1.97, "Fe2": 1.96, "Fe3": 1.98, "Fe4": 1.89, "O1": -1.2, "O2": -1.19, "O3": -1.1, "O4": -1.17, "O5": -1.22, "O6": -1.32}, "mean_basin_volumes_Å3": {"Ba": 22.7, "Gd": 13.4, "Fe": 6.6, "O": 13.2}}, "ground_state": {"method": "r²SCAN+U", "program": "our DFT code", "energy_above_hull_meV_per_atom": 11, "magnetic_order": "ferrimagnetic"}, "notes_on_the_results": {"notes": ["The remaining notes are on the crystal's structure and ground state.", "The crystal's relaxation began in space group P6_3/mmc with 30 atoms in the primitive cell, and didn't keep that symmetry.", "Against the structure on which the magnetic orders were first compared, the lowest one's relaxation shifts atoms by up to 0.14 Å."]}, "run_times": {"this_property": ["Our DFT code, r²SCAN+U single point with Bader charges (30 atoms, 144 k-points, spin-polarised): 4.3 min on 16 vCPUs (Intel Xeon)."]}}